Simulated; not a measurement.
{"formula": "CsRbTlCl3", "space_group": "P2_1/m", "property": "refractive index and optical absorption", "method": {"name": "r²SCAN+rVV10 by independent particles, moved to HSE06's gap, without excitons, local fields, phonons or spin–orbit coupling", "program": "dft", "known_error": "In our tests on 54 crystals with direct gaps over 1.2 eV, it missed the refractive index measured below the gap by 3% on average, while Abbe numbers were about a quarter too high, and absorption near the edge was often only half the measured."}, "notes": ["If p, d or f levels of Tl form a band edge, spin–orbit coupling mixes them, which can brighten a weak or forbidden transition, though not one that parity forbids, and can shrink the spread between polarisations.", "The onsets share the error of HSE06's gap. In our tests on ten halides of Tl or Pb, HSE06 without spin–orbit coupling missed the measured gap by 0.3 eV on average, either way.", "In our tests on five halides of Tl or Pb, HSE06's gap with the coupling was 0.4 to 1.0 eV narrower than the measured one.", "Coordinates of k are in the reciprocal axes of the conventional cell.", "The remaining notes are on the crystal's structure and ground state.", "Without spin–orbit coupling, the gap in r²SCAN+rVV10 of a halide of Tl or Pb is typically about 10% too narrow.", "With spin–orbit coupling a gap in r²SCAN+rVV10 is usually too narrow, so it needn't be nearer the real one than the gap without."], "caution": "Some of these results are doubtful; see the notes after them.", "values": {"refractive_index_at_long_wavelengths": 1.73, "electronic_permittivity": 2.99, "refractive_index_at_589_nm": 1.76, "refractive_index_at_589_nm_by_polarisation": {"along b": 1.75, "nearly perpendicular to the bc plane": 1.77, "at 9° from c": 1.78}, "birefringence_at_long_wavelengths": 0.027, "birefringence_at_589_nm": 0.029, "abbe_number": 27, "onset_of_direct_absorption_at_1_per_μm_eV": 4.39, "onset_above_band_gap_eV": 0.03, "onset_of_direct_absorption_at_10_per_μm_eV": 4.4, "direct_absorption_at_589_nm_per_μm": 0, "efficiency_of_an_ideal_solar_cell_0.5_μm_thick_by_direct_absorption_percent": 0.0}, "structure": {"cell": {"a": 8.143, "b": 4.492, "c": 12.113, "beta": 103.03}, "sites": [["Cs", "2e", 0.1572, 0.25, 0.1948], ["Rb", "2e", 0.7353, 0.25, 0.4488], ["Tl", "2e", 0.3675, 0.25, 0.862], ["Cl", "2e", 0.0585, 0.25, 0.667], ["Cl", "2e", 0.5468, 0.25, 0.6575], ["Cl", "2e", 0.7658, 0.25, 0.0106]], "relaxed_in": "r²SCAN+rVV10", "starting_structure": "a calculated one from the Alexandria database"}, "ground_state": {"method": "r²SCAN+rVV10", "program": "dft", "energy_above_hull_meV_per_atom": 42, "magnetic_order": "none"}, "notes_on_the_results": {"notes": ["Every transition is moved up by 0.67 eV, which makes the least direct gap 4.39 eV, as in HSE06. The band gap in HSE06 is 4.36 eV, and without phonons nothing is absorbed between the two.", "The transition across r²SCAN+rVV10's least direct gap, at a point near k = (0.18, 0.46, −0.45), is weak: its Kane energy 2|p|²/m is 0.18 eV, as a mean over polarisations. The first transition at that point whose mean Kane energy is 1 eV or more lies 1.71 eV higher. But absorption is strong just above that gap, so the transition across the least direct gap doesn't describe the edge.", "Some polarisation reaches 1 per μm at 4.39 eV, and at 5.00 eV all of them do, a spread of 0.61 eV. The first polarisation lies along b and the last at 6° from a, 90° apart.", "Up to 11 eV, the mean ε₂, smoothed by 0.1 eV, has peaks of 0.67 at 4.5 eV, 3.7 at 6.8 eV and 2.8 at 10.5 eV.", "Spin–orbit coupling, which is left out, narrows the least direct gap by 0.17 eV, and may move the onsets by as much."]}, "run_times": {"this_property": ["HSE06 single point with band energies (12 atoms, 18 k-points, bands at 9 k-points): 30 s on 16 vCPUs (Intel Xeon).", "r²SCAN+rVV10 single point with independent-particle optics (12 atoms, 48 k-points, 24-point k-mesh for the optics, 126 bands, k·p interpolation between the k-points): 79 s on 4 vCPUs (Intel Xeon).", "r²SCAN+rVV10 single point with independent-particle optics (12 atoms, 48 k-points, 1 k-point for the optics, 35 empty bands): 44 s on 4 vCPUs (Intel Xeon).", "Together these used 16 vCPU-minutes."]}}